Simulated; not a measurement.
{"formula": "GaV4N2S", "space_group": "P-6m2", "property": "altermagnetism and spin splitting", "method": {"name": "r²SCAN", "program": "dft", "known_error": "Its classing of a given order agreed with a second analysis for all 137 antiferromagnets in our tests, so it is as sure as the calculated order and structure."}, "notes": ["In the calculated order, spins are opposed in all of the V1–V2 pairs at 2.67 Å and in none of the V1–V1 pairs at 3.08 Å. An element's sites are numbered as they come in the structure. The real crystal's pattern can be another.", "The remaining notes are on the crystal's structure and ground state.", "r²SCAN can give a metal moments that are too large, or that the real one lacks, and can choose the wrong order."], "caution": "The crystal's structure or ground state is in some doubt; see the notes after the results.", "values": {"is_altermagnet": false, "largest_spin_moment_within_a_sphere_μB": 1.24, "best_other_order_less_best_altermagnet_meV_per_magnetic_atom": -5.1}, "structure": {"cell": {"a": 3.084, "c": 11.55}, "sites": [["Ga", "1a", 0, 0, 0], ["V", "2g", 0, 0, 0.3516], ["V", "2h", "1/3", "2/3", 0.1796], ["N", "2i", "2/3", "1/3", 0.2641], ["S", "1d", "1/3", "2/3", 0.5]], "relaxed_in": "r²SCAN", "starting_structure": "a calculated one from the Open Quantum Materials Database"}, "ground_state": {"method": "r²SCAN", "program": "dft", "energy_above_hull_meV_per_atom": 135, "magnetic_order": "antiferromagnetic", "kind_of_order_is_decided_in_this_method": false}, "notes_on_the_results": {"notes": ["It isn't an altermagnet, since a translation takes one spin's atoms to the other's, which makes the two spins' bands the same at every k-point. Of the orders that were searched, the best altermagnet lies 5.1 meV per V higher. That compares the best order of each sort on the structure and k-points of the search's rougher runs, and so leaves out what each gains by relaxing.", "The remaining notes are on the crystal's structure and ground state.", "The magnetic order is undecided, since the lowest states are too close to rank with confidence."]}}